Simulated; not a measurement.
{"formula": "Y4SnSb2", "space_group": "I-42d", "property": "Mössbauer parameters", "of": {"nucleus": "119Sn"}, "method": {"name": "r²SCAN+rVV10", "program": "dft", "known_error": "In our tests its isomer shifts missed 27 measured ones by 0.12 mm/s on average, and its splittings were typically a quarter off, and too large for tin(II)."}, "notes": ["The parameters are for atoms at rest. Velocities are for the γ ray of 23.87 keV. The splitting has the sign of eQVzz, for the excited level's tabulated quadrupole moment Q of −132 mb (Stone, IAEA, INDC(NDS)-0833, 2021).", "The hyperfine field rests on the calculated magnetic order, leaves out its orbital and dipolar parts, and isn't given as a value. At Sb in Pd₂MnSb it was 15% too large (Phys. Rev. C 13, OSTI 7362589).", "The isomer shift is against CaSnO₃ or SnO₂, from the density at the nucleus by a straight line that is fitted to the measured shifts of 27 sites. How well it ranks similar crystals hasn't been tested.", "Spin–orbit coupling is left out, which can move the gradients at and beside Sn and Sb. In our tests it moved some heavy elements' by next to nothing, and Bi's in Bi₂Se₃ by over half.", "The gradients are those of the magnetic state, whose order, uneven filling of the orbitals or slight distortion can give a site a gradient or an asymmetry that the structure's symmetry forbids."], "caution": "The crystal's structure or ground state is in some doubt; see the notes after the results.", "values": {"sites": {"Sn": {"isomer_shift_mm_per_s": 1.8, "quadrupole_splitting_mm_per_s": -0.49, "Vzz_1e21_V_per_m2": 5.86, "asymmetry": 0, "Vzz_axis": "along c", "contact_hyperfine_field_T": null}}}, "structure": {"cell": {"a": 9.203, "c": 9.229}, "sites": [["Y", "16e", 0.0713, 0.1789, 0.3025], ["Sn", "4a", 0, 0, 0], ["Sb", "8d", 0.3765, 0.25, 0.125]], "relaxed_in": "r²SCAN+rVV10", "starting_structure": "a guess, made by putting other elements into another crystal's structure, and relaxing or resizing it with learned potentials"}, "ground_state": {"method": "r²SCAN+rVV10", "program": "dft", "energy_above_hull_meV_per_atom": 45, "magnetic_order": "ferromagnetic"}, "notes_on_the_results": {"notes": ["At Sn the calculation gives a contact hyperfine field of −12.5 T, counted as positive along the crystal's net spin moment.", "By Löwdin's projections, Sn's valence shell holds 1.36 s and 3.35 p electrons, of which the p orbital along the axis of Vzz holds 1.10 electrons, and the two across it 1.13 each on average. These counts move charge from anions to cations, so they compare only between sites with like neighbours, and to about 0.03 electron. In our tests an imbalance of under 0.2 electron followed the gradient poorly. In a few test crystals an s electron was worth about +3.6 mm/s of shift, and a p electron −0.4.", "The remaining notes are on the crystal's structure and ground state.", "DFT often gives a metal weak moments that the real one lacks, so this one's may not be real."]}, "run_times": {"this_property": ["r²SCAN+rVV10 single point with electric field gradients, 2 runs (14 atoms, spin-polarised): 66 s (256 k-points) and 95 s (8×8×8 k-mesh) on 16 vCPUs (AMD EPYC).", "r²SCAN+rVV10 single point (14 atoms, 256 k-points, spin-polarised): 95 s on 16 vCPUs (Intel Xeon).", "Together these used 68 vCPU-minutes."]}}